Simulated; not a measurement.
{"material": "amorphous Y₀.₇Tb₀.₃O₁.₀₉N₀.₂₇ on 4H-SiC", "family": "amorphous insulators on GaN and silicon carbide", "design": {"channel": "4H-SiC", "host": "Y", "guest": "Tb", "share": 0.3, "nitrogen": 0.2}, "what": "one cell of amorphous Y₀.₇Tb₀.₃O₁.₀₉N₀.₂₇", "formula": "Tb12Y29N11O45", "method": "Quenched from the melt with the learned potential PET-MAD, which also gave the vibrations, and relaxed with its cell in r²SCAN (our DFT code). The gap with vibrations is from one snapshot, so its difference from the gap at rest is noisy. A gap is at Γ. It passes over one filled level for every 20 anions, and up to as many empty ones that are spread over fewer than ten atoms. The optical permittivity is from r²SCAN in VASP.", "check_against_measurements": {"summary": "Barriers for holes were compared with 18 photoemission values from three groups, mostly of simple oxides on GaN. A change of insulator within one group's values was 0.63 eV off, against 1.03 eV for predicting no change, but among the metal oxides alone it was hardly better than predicting no change. Barriers for electrons failed the same check (1.6 eV off, no better than no change), and oxynitrides, the interface's own dipole and the other properties are unchecked.", "properties": {"barrier for holes": {"bar": "missed, with an error in a change of 0.63 eV, where 0.5 was allowed and predicting no change gives 1.03", "least_change_taken_as_resolved": "0.65 eV"}}, "failed": {"barrier for electrons": "an error in a change of 1.63 eV, against a bar of 0.50 and 1.60 for predicting no change"}}, "known_limit": "Against 12 measured cases on GaN and SiC, ten of this method's conduction edges were within about 0.8 eV, as often high as low. MgO's was about 3 eV too low, and that of an oxide of Al and Ti 1.5 eV too high. So a change in the barrier for electrons between insulators was no better than predicting none. Where our DFT code holds a lanthanide's 4f shell in the core, it uses pslibrary's PAW files with an added f projector. That projector was set by agreement with VASP, so a repeat in VASP isn't wholly independent.", "caveats": ["The learned potential treated Tb as Y. DFT has Tb with its 4f shell in the core, so the edges leave out any 4f levels.", "By our own rule, a cell is partly crystallised if its cations' strongest Bragg peak is over half a perfect crystal's. Glassy ones have 0.15 to 0.4 of it, and some lie between.", "The hybrid's gaps of these glasses can miss those of real films by about 2 eV either way. Silica's is 9.9 eV against a measured 8.9 (Afanas'ev and Stesmans, 2000), and MgO's barriers on GaN are 2.3 eV for holes and 0.1 for electrons, against a measured 1.2 and 2.8 (Supardan and colleagues, 2019)."], "quench_ps": 13.8, "partly_crystallised": false, "density_g_cm3": 5.566, "optical_permittivity_zz": 4.233, "gap_ev": {"r2scan": 2.39, "hse06": 3.135, "dielectric_dependent_pbe0": 3.756, "dielectric_dependent_pbe0_with_vibrations": 3.646}, "cations": {"Tb": {"anions_around": 5.75, "median_bond_angstrom": 2.317}, "Y": {"anions_around": 5.655, "median_bond_angstrom": 2.273}}, "largest_force_left_ev_angstrom": 0.024, "structure_from_learned_potential": {"lattice_angstrom": [[11.666, 0.0, 0.0], [0.0, 11.666, 0.0], [0.0, 0.0, 11.666]], "sites_fractional": [["O", 0.4879, 0.6051, 0.9727], ["Y", 0.6179, 0.4283, 0.3408], ["N", 0.2206, 0.3067, 0.5368], ["O", 0.9192, 0.8767, 0.689], ["Y", 0.8375, 0.7547, 0.026], ["Y", 0.1455, 0.1009, 0.4946], ["N", 0.9802, 0.4571, 0.5237], ["Y", 0.663, 0.3759, 0.9074], ["O", 0.7081, 0.0472, 0.6955], ["O", 0.0721, 0.1501, 0.9763], ["Tb", 0.9236, 0.2465, 0.9001], ["O", 0.3968, 0.5912, 0.5777], ["Y", 0.1938, 0.4505, 0.6632], ["O", 0.1657, 0.8967, 0.9402], ["N", 0.3198, 0.3993, 0.796], ["Tb", 0.8762, 0.1897, 0.3501], ["Tb", 0.8468, 0.0115, 0.5775], ["Y", 0.1262, 0.1773, 0.1697], ["N", 0.8166, 0.351, 0.7632], ["Y", 0.682, 0.2292, 0.6678], ["O", 0.1292, 0.9396, 0.3869], ["O", 0.0631, 0.3455, 0.782], ["Y", 0.3547, 0.0122, 0.9846], ["Tb", 0.1153, 0.498, 0.1215], ["N", 0.6022, 0.6646, 0.7184], ["O", 0.9327, 0.1957, 0.1664], ["O", 0.5138, 0.1893, 0.5928], ["O", 0.3108, 0.1519, 0.8686], ["O", 0.9895, 0.6716, 0.9564], ["Y", 0.726, 0.5109, 0.6658], ["Y", 0.1685, 0.7164, 0.8707], ["O", 0.0182, 0.0977, 0.6454], ["Tb", 0.0109, 0.7044, 0.6102], ["N", 0.6801, 0.5315, 0.4839], ["N", 0.9152, 0.7302, 0.4481], ["N", 0.2201, 0.3343, 0.1025], ["O", 0.4717, 0.3016, 0.3102], ["O", 0.2803, 0.7621, 0.2591], ["O", 0.7286, 0.2848, 0.2714], ["Y", 0.3145, 0.9401, 0.3267], ["Y", 0.9474, 0.5217, 0.8498], ["Tb", 0.9594, 0.3006, 0.6262], ["Tb", 0.5659, 0.6898, 0.5312], ["O", 0.7686, 0.5251, 0.9882], ["O", 0.2054, 0.658, 0.0522], ["N", 0.0674, 0.2105, 0.3592], ["Y", 0.9613, 0.871, 0.3386], ["O", 0.2423, 0.4984, 0.2807], ["Y", 0.3093, 0.6302, 0.3938], ["Y", 0.3846, 0.2397, 0.468], ["O", 0.6729, 0.7532, 0.1227], ["O", 0.8578, 0.6346, 0.7201], ["O", 0.6585, 0.8567, 0.5583], ["O", 0.7689, 0.2636, 0.0133], ["O", 0.412, 0.8121, 0.4844], ["O", 0.7452, 0.5164, 0.2378], ["O", 0.142, 0.8311, 0.7094], ["Y", 0.3747, 0.6778, 0.1166], ["Tb", 0.1967, 0.2923, 0.9133], ["O", 0.5951, 0.2046, 0.8502], ["O", 0.0974, 0.5902, 0.7538], ["O", 0.8169, 0.2036, 0.538], ["Tb", 0.0438, 0.9771, 0.7936], ["O", 0.7103, 0.033, 0.0836], ["O", 0.9857, 0.4688, 0.2528], ["Y", 0.6697, 0.0325, 0.8807], ["O", 0.5197, 0.9608, 0.3264], ["Tb", 0.5194, 0.9817, 0.5083], ["Y", 0.3847, 0.3922, 0.1784], ["O", 0.8543, 0.0121, 0.3898], ["Y", 0.2961, 0.7676, 0.6262], ["O", 0.7164, 0.8364, 0.8944], ["O", 0.8781, 0.0545, 0.8842], ["O", 0.5569, 0.3765, 0.0781], ["Y", 0.1104, 0.391, 0.3948], ["N", 0.9526, 0.871, 0.1366], ["Y", 0.4284, 0.2449, 0.7628], ["O", 0.4839, 0.0822, 0.0977], ["Y", 0.1405, 0.8467, 0.1153], ["O", 0.4343, 0.8395, 0.0585], ["O", 0.1827, 0.6588, 0.5232], ["O", 0.2325, 0.0091, 0.1582], ["O", 0.5742, 0.4029, 0.7364], ["Y", 0.6193, 0.2045, 0.134], ["Y", 0.5796, 0.9185, 0.1594], ["Y", 0.8947, 0.043, 0.0708], ["Tb", 0.5225, 0.7763, 0.8832], ["O", 0.9912, 0.4059, 0.0033], ["Tb", 0.4461, 0.5446, 0.7655], ["Y", 0.8667, 0.5597, 0.3964], ["O", 0.4772, 0.56, 0.2418], ["O", 0.496, 0.9575, 0.8602], ["Y", 0.8505, 0.39, 0.1392], ["Y", 0.7515, 0.7923, 0.7157], ["O", 0.3502, 0.7157, 0.8], ["Y", 0.6267, 0.5757, 0.1041], ["N", 0.3352, 0.0612, 0.4727]]}, "structure_after_r2scan": {"lattice_angstrom": [[11.757, 0.041, 0.205], [0.041, 11.5, -0.195], [0.205, -0.195, 11.834]], "sites_fractional": [["O", 0.4951, 0.5986, 0.9731], ["Y", 0.6135, 0.4284, 0.339], ["N", 0.2091, 0.3096, 0.5337], ["O", 0.9238, 0.8728, 0.6881], ["Y", 0.8345, 0.7534, 0.0137], ["Y", 0.1443, 0.1117, 0.4814], ["N", 0.9593, 0.4665, 0.5234], ["Y", 0.672, 0.3814, 0.9078], ["O", 0.7227, 0.0408, 0.6974], ["O", 0.0694, 0.1514, 0.9788], ["Tb", 0.9281, 0.2454, 0.8959], ["O", 0.3882, 0.5688, 0.6085], ["Y", 0.2163, 0.4484, 0.6663], ["O", 0.1641, 0.8985, 0.9402], ["N", 0.3297, 0.3826, 0.7961], ["Tb", 0.8732, 0.2007, 0.3544], ["Tb", 0.8637, 0.0112, 0.5762], ["Y", 0.1195, 0.1867, 0.1686], ["N", 0.8225, 0.352, 0.7662], ["Y", 0.6851, 0.2231, 0.6703], ["O", 0.1251, 0.9512, 0.3631], ["O", 0.067, 0.3447, 0.783], ["Y", 0.3561, 0.012, 0.99], ["Tb", 0.1133, 0.5023, 0.1236], ["N", 0.6073, 0.656, 0.7206], ["O", 0.9281, 0.2001, 0.1699], ["O", 0.5129, 0.1723, 0.6028], ["O", 0.3102, 0.1421, 0.8729], ["O", 0.9908, 0.6732, 0.9485], ["Y", 0.7364, 0.5049, 0.6605], ["Y", 0.1659, 0.7165, 0.8727], ["O", 0.0249, 0.0958, 0.6403], ["Tb", 0.0117, 0.6944, 0.6063], ["N", 0.677, 0.5265, 0.4844], ["N", 0.9142, 0.7393, 0.4516], ["N", 0.2217, 0.338, 0.1004], ["O", 0.4553, 0.3218, 0.3305], ["O", 0.2755, 0.7737, 0.249], ["O", 0.7204, 0.2828, 0.2696], ["Y", 0.3132, 0.959, 0.3031], ["Y", 0.9533, 0.5191, 0.8455], ["Tb", 0.9681, 0.3052, 0.6246], ["Tb", 0.5553, 0.6737, 0.5441], ["O", 0.7711, 0.5328, 0.9919], ["O", 0.2001, 0.6627, 0.0508], ["N", 0.0624, 0.226, 0.3575], ["Y", 0.9593, 0.8735, 0.3324], ["O", 0.2348, 0.5084, 0.276], ["Y", 0.3078, 0.6493, 0.376], ["Y", 0.3855, 0.2473, 0.486], ["O", 0.6672, 0.7577, 0.1068], ["O", 0.8606, 0.6317, 0.722], ["O", 0.6383, 0.8455, 0.5609], ["O", 0.7742, 0.2681, 0.0118], ["O", 0.4011, 0.7959, 0.4953], ["O", 0.7406, 0.5219, 0.2391], ["O", 0.1434, 0.8223, 0.7107], ["Y", 0.3703, 0.6782, 0.1051], ["Tb", 0.1972, 0.2902, 0.913], ["O", 0.6039, 0.2031, 0.863], ["O", 0.1071, 0.586, 0.7497], ["O", 0.8233, 0.2062, 0.5451], ["Tb", 0.0479, 0.9742, 0.7891], ["O", 0.7111, 0.0334, 0.0774], ["O", 0.9809, 0.4735, 0.2554], ["Y", 0.6833, 0.0282, 0.8796], ["O", 0.5098, 0.9382, 0.3222], ["Tb", 0.5035, 0.9675, 0.5016], ["Y", 0.3798, 0.3944, 0.1873], ["O", 0.8593, 0.0192, 0.3894], ["Y", 0.2937, 0.7396, 0.6362], ["O", 0.7215, 0.8329, 0.8831], ["O", 0.8838, 0.0495, 0.8849], ["O", 0.5587, 0.3809, 0.09], ["Y", 0.106, 0.4101, 0.401], ["N", 0.9479, 0.8718, 0.1341], ["Y", 0.4404, 0.2255, 0.778], ["O", 0.4789, 0.0862, 0.1121], ["Y", 0.1364, 0.8528, 0.1126], ["O", 0.4318, 0.8417, 0.0587], ["O", 0.1863, 0.6402, 0.5162], ["O", 0.2284, 0.0211, 0.1483], ["O", 0.5865, 0.3941, 0.7401], ["Y", 0.6228, 0.2059, 0.1253], ["Y", 0.5767, 0.9208, 0.154], ["Y", 0.897, 0.0457, 0.069], ["Tb", 0.5311, 0.7732, 0.8842], ["O", 0.9923, 0.4083, 0.004], ["Tb", 0.4529, 0.5336, 0.7819], ["Y", 0.8572, 0.5673, 0.395], ["O", 0.4648, 0.5736, 0.2392], ["O", 0.5066, 0.9599, 0.8711], ["Y", 0.8514, 0.3925, 0.1398], ["Y", 0.7513, 0.7918, 0.7018], ["O", 0.3533, 0.7126, 0.8131], ["Y", 0.6248, 0.5783, 0.1103], ["N", 0.3324, 0.0706, 0.4568]]}, "run_times": ["r²SCAN and HSE06 on the channel's crystal in our DFT code (8 atoms): 8 s on 16 vCPUs (Intel Xeon).", "melt, quench and vibrations of the glass with PET-MAD, 6 runs (97 atoms): 1,461 to 2,241 s each on 4 vCPUs (AMD EPYC).", "r²SCAN relaxation of the glass in our DFT code, 6 runs (97 atoms): 212 to 545 s each on 16 vCPUs (Intel Xeon).", "levels of the glass in our DFT code, once with HSE06 and twice with dielectric-dependent PBE0, 6 runs (97 atoms): 328 to 853 s each on 16 vCPUs (Intel Xeon).", "melt and quench of the insulator on the channel with PET-MAD, 10 runs (273 atoms): 645 to 2,312 s each on 16 vCPUs (AMD EPYC, Intel Xeon).", "r²SCAN relaxation of the stack in our DFT code, 10 runs (369 atoms): 229 to 642 s each on 16 vCPUs (Intel Xeon)."]}